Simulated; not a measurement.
{"formula": "C16H14Br2S2", "space_group": "P1", "property": "effective masses", "method": {"name": "r²SCAN+rVV10 without spin–orbit coupling or phonons, as the bare bands' conductivity masses, averaged over each edge's carriers at 300 K", "program": "The DFT code and BoltzTraP2 26.3.1"}, "notes": ["A carrier's mass is the harmonic mean over directions.", "The distance to the next band is the least at one k-point, among the states within 0.1 eV of the edge.", "Values are capped at 50 mₑ. A heavier mass is only rough, and the interpolation's noise can make it far too light.", "Coordinates of k are in the reciprocal axes of the conventional cell.", "The remaining notes are on the crystal's structure and ground state.", "In a crystal of molecules, the gap in r²SCAN+rVV10 was typically 35 to 45% narrower than by G₀W₀ in our tests."], "caution": "Some of these results are doubtful; see the notes after them.", "values": {"electron_mass_mₑ": 2.4, "electron_masses_by_direction_mₑ": {"at 13° from the normal to the ac plane": 1.1, "at 12° from a": 3.2, "normal to the ab plane": "over 50"}, "electron_density_of_states_mass_mₑ": 3.6, "effective_density_of_conduction_states_at_300_K_per_cm3": 1.7e+20, "conduction_bottom_at": "Γ", "distance_to_the_next_conduction_band_eV": 0.03, "hole_mass_mₑ": 3.7, "hole_masses_by_direction_mₑ": {"at 11° from b": 1.4, "at 18° from the normal to the bc plane": 9.6, "normal to the ab plane": "over 50"}, "hole_density_of_states_mass_mₑ": 5.8, "effective_density_of_valence_states_at_300_K_per_cm3": 3.5e+20, "valence_top_at": "near k = (−0.38, 0.11, 0.07)", "distance_to_the_next_valence_band_eV": 0.05}, "structure": {"cell": {"a": 6.755, "b": 9.823, "c": 12.039, "alpha": 91.77, "beta": 104.2, "gamma": 103.34}, "sites": [["C", "1a", 0, 0, 0], ["C", "1a", 0.0042, 0.7864, 0.6223], ["C", "1a", 0.01, 0.9874, 0.4995], ["C", "1a", 0.0166, 0.1105, 0.9302], ["C", "1a", 0.0959, 0.0283, 0.1177], ["C", "1a", 0.1116, 0.2476, 0.978], ["C", "1a", 0.1901, 0.1654, 0.1654], ["C", "1a", 0.1915, 0.2775, 0.0966], ["C", "1a", 0.2657, 0.4495, 0.5685], ["C", "1a", 0.2695, 0.6484, 0.4421], ["C", "1a", 0.2751, 0.4262, 0.1523], ["C", "1a", 0.3268, 0.6019, 0.5508], ["C", "1a", 0.35, 0.786, 0.4225], ["C", "1a", 0.4559, 0.6987, 0.6414], ["C", "1a", 0.472, 0.9297, 0.9222], ["C", "1a", 0.4917, 0.8803, 0.5114], ["C", "1a", 0.5371, 0.8362, 0.6216], ["C", "1a", 0.5533, 0.079, 0.9765], ["C", "1a", 0.5578, 0.1953, 0.9126], ["C", "1a", 0.5968, 0.0244, 0.4863], ["C", "1a", 0.6327, 0.1075, 0.095], ["C", "1a", 0.6536, 0.3311, 0.9616], ["C", "1a", 0.6705, 0.4085, 0.5772], ["C", "1a", 0.726, 0.2435, 0.1445], ["C", "1a", 0.7329, 0.5981, 0.445], ["C", "1a", 0.7489, 0.3581, 0.0793], ["C", "1a", 0.7794, 0.5526, 0.5545], ["C", "1a", 0.8152, 0.7351, 0.4257], ["C", "1a", 0.8698, 0.8565, 0.9499], ["C", "1a", 0.8771, 0.5024, 0.1277], ["C", "1a", 0.9253, 0.6484, 0.6409], ["C", "1a", 0.9448, 0.8344, 0.5143], ["H", "1a", 0.0876, 0.943, 0.1729], ["H", "1a", 0.1086, 0.8601, 0.6929], ["H", "1a", 0.0986, 0.4024, 0.5299], ["H", "1a", 0.1147, 0.3329, 0.9228], ["H", "1a", 0.175, 0.0315, 0.5443], ["H", "1a", 0.1679, 0.5742, 0.3711], ["H", "1a", 0.2573, 0.1869, 0.2577], ["H", "1a", 0.2888, 0.4278, 0.2447], ["H", "1a", 0.2994, 0.4323, 0.6597], ["H", "1a", 0.3101, 0.8182, 0.336], ["H", "1a", 0.3121, 0.8855, 0.93], ["H", "1a", 0.4328, 0.4723, 0.1419], ["H", "1a", 0.4633, 0.9258, 0.8305], ["H", "1a", 0.4982, 0.665, 0.7274], ["H", "1a", 0.5204, 0.1035, 0.5106], ["H", "1a", 0.584, 0.0275, 0.3942], ["H", "1a", 0.6292, 0.0207, 0.1484], ["H", "1a", 0.6474, 0.9093, 0.6907], ["H", "1a", 0.6218, 0.5261, 0.3757], ["H", "1a", 0.6636, 0.4176, 0.9077], ["H", "1a", 0.6795, 0.4043, 0.6687], ["H", "1a", 0.7486, 0.3295, 0.5544], ["H", "1a", 0.797, 0.5816, 0.0905], ["H", "1a", 0.8411, 0.8453, 0.8563], ["H", "1a", 0.9017, 0.5165, 0.2207], ["H", "1a", 0.9471, 0.7745, 0.9836], ["H", "1a", 0.9488, 0.0902, 0.8377], ["H", "1a", 0.9891, 1.007, 0.4092], ["S", "1a", 0.1309, 0.5542, 0.092], ["S", "1a", 0.3965, 0.3427, 0.4976], ["S", "1a", 0.616, 0.8039, 0.9862], ["S", "1a", 0.8715, 0.0934, 0.5651], ["Br", "1a", 0.0176, 0.5927, 0.7917], ["Br", "1a", 0.4363, 0.1727, 0.7508], ["Br", "1a", 0.736, 0.7838, 0.2719], ["Br", "1a", 0.8318, 0.2657, 0.3079]], "relaxed_in": "r²SCAN+rVV10", "starting_structure": "a measured one from the Crystallography Open Database"}, "ground_state": {"method": "r²SCAN+rVV10", "program": "dft", "energy_above_hull_meV_per_atom": 154, "magnetic_order": "none"}, "notes_on_the_results": {"notes": ["Electrons, whose edge lies at Γ: 1.05 mₑ at 13° from the normal to the ac plane, 3.19 at 12° from a and 160 normal to the ab plane, with a harmonic mean of 2.35. Their density-of-states mass, with all bands and valleys, is 3.56 mₑ. At the edge's own wavevector, the next band lies 0.07 eV higher. Among the states within 0.1 eV of the edge, that vertical distance falls to about 0.03 eV.", "Holes, whose edge lies at a point near k = (−0.38, 0.11, 0.07): 1.44 mₑ at 11° from b, 9.63 at 18° from the normal to the bc plane and 86 normal to the ab plane, with a harmonic mean of 3.71. Their density-of-states mass, with all bands and valleys, is 5.80 mₑ. At the edge's own wavevector, the next band lies 0.18 eV lower. Among the states within 0.1 eV of the edge, that vertical distance falls to about 0.05 eV.", "HSE06 puts the valence top at Γ, so the holes' masses may differ from these."], "on_the_method": {"known_error": "We have no test on crystals of molecules or on bands as narrow as its holes', whose masses depend strongly on the functional, and whose real carriers often hop as small polarons."}}, "run_times": {"this_property": ["r²SCAN+rVV10 single point with band energies, 6 runs (68 atoms, 16 k-points): from 16 s (bands at 1 k-point) to 3.4 min (bands at 320 k-points) on 16 vCPUs, summing to 9.3 min.", "BoltzTraP2, band interpolation and Boltzmann transport (68 atoms, 9 bands, 546 irreducible k-points): 5 s on 4 vCPUs (AMD EPYC).", "Together these used 2.5 vCPU-hours."]}}